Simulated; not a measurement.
{"formula": "V3AsN", "space_group": "Cmcm", "property": "Bader charges", "method": {"name": "r²SCAN, with Bader's analysis of the density", "program": "our DFT code", "known_error": "In our tests on over 100 crystals, our DFT code's and VASP's mean charges of an element differed by 0.01 e in the median, and by about 0.3 e at most, in perchlorates, where our DFT code's match a calculation with all the electrons."}, "notes": ["Sites are numbered by element in the order of the structure's list, and are given only where an element's atoms differ by 0.05 e or more.", "A Bader charge is not an oxidation state: in a salt it's usually smaller, and in an alloy it also counts how the atoms share the space.", "Our own script averages the atoms' charges, and gives any maximum of the density on a bond between two like atoms of a non-metal or metalloid to those atoms.", "Electrons between the atoms, as in an electride, count as an atom's unless the density has a maximum there.", "The remaining notes are on the crystal's structure and ground state.", "r²SCAN can give a metal moments that are too large, or that the real one lacks, and can choose the wrong order."], "structure": {"cell": {"a": 3.239, "b": 9.996, "c": 7.494}, "sites": [["V", "4c", 0, 0.0435, 0.25], ["V", "8f", 0, 0.3799, 0.0519], ["As", "4c", 0, 0.7412, 0.25], ["N", "4a", 0, 0, 0]], "relaxed_in": "r²SCAN", "starting_structure": "a calculated one from the Materials Project"}, "values": {"mean_charges_e": {"V": 1.07, "As": -1.47, "N": -1.75}, "charges_of_unlike_sites_e": {"V1": 1.1, "V2": 1.05}, "mean_basin_volumes_Å3": {"V": 10.1, "As": 20.4, "N": 9.8}}, "ground_state": {"method": "r²SCAN", "program": "our DFT code", "energy_above_hull_meV_per_atom": 61, "magnetic_order": "antiferromagnetic"}, "run_times": {"this_property": ["Our DFT code, r²SCAN single point with Bader charges (10 atoms, 750 k-points, spin-polarised): 54 s on 16 vCPUs (AMD EPYC)."]}}